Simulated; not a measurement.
{"formula": "C12H11N3", "space_group": "P2_1", "property": "orbital make-up of the electronic states", "method": {"name": "r²SCAN+rVV10, with Löwdin's projections of the states", "program": "our DFT code", "known_error": "In our tests on 61 crystals, our DFT code and VASP agreed within 0.05 eV on a centre and 1 point on a share nine times in ten, but another choice of orbitals often changes a share by 10 to 60% of itself, and typically moves a centre by 0.1 eV, or by 0.3 for an early metal's d and 0.7 for a metal's p."}, "notes": ["Our DFT code projects the states on free atoms' orbitals, made orthogonal by Löwdin's method, and our own script averages over energy, so counts and shares are approximate.", "A shell's centre is the mean energy of the middle 80% of its filled states, over all its element's atoms, and its marks are the means around their 10% and 90% points. Its count includes its share of the bonds, so a formally empty shell has one too.", "Energies are from the valence-band top, and states are counted down to −12 eV. A shell may have gaps between its marks, so its centre is a mean and needn't be a level. Weight in a distant band can pull a mark far out, and the centre too.", "The shares of the highest filled and the lowest empty state are means over any states that are degenerate with them. Those within 0.3 eV can differ, since a flatter band nearby can outweigh that state.", "The rest of the states lies in shells that aren't named, such as most elements' outer s, or in no orbital, as between the atoms.", "The remaining notes are on the crystal's structure and ground state.", "In a crystal of molecules, the gap in r²SCAN+rVV10 was typically 35 to 45% narrower than by G₀W₀ in our tests."], "caution": "Some of these results are doubtful; see the notes after them.", "values": {"filled_shells": {"C 2p": {"electrons_per_atom": 2.8, "centre_eV": -4.85, "lower_mark_eV": -9.4, "upper_mark_eV": -1.2}, "H 1s": {"electrons_per_atom": 0.7, "centre_eV": -6.07, "lower_mark_eV": -10.1, "upper_mark_eV": -3.4}, "N 2p": {"electrons_per_atom": 3.1, "centre_eV": -5.2, "lower_mark_eV": -10.0, "upper_mark_eV": -0.6}}, "shares_within_0.3_eV_of_the_valence_band_top_percent": {"C 2p": 63, "N 2p": 36, "the rest": 1}, "shares_within_0.3_eV_of_the_conduction_band_bottom_percent": {"N 2p": 54, "C 2p": 41, "H 1s": 1, "the rest": 4}, "shares_of_the_highest_filled_state_percent": {"C 2p": 66, "N 2p": 33, "the rest": 1}, "shares_of_the_lowest_empty_state_percent": {"N 2p": 56, "C 2p": 39, "H 1s": 1, "the rest": 4}}, "structure": {"cell": {"a": 9.625, "b": 5.086, "c": 11.063, "beta": 116.44}, "sites": [["C", "2a", 0.1234, -0.0104, 0.1821], ["C", "2a", 0.1392, 0.8561, 0.6857], ["C", "2a", 0.1445, 0.9634, 0.0662], ["C", "2a", 0.1479, 0.8967, 0.565], ["C", "2a", 0.2032, 0.1861, 0.2751], ["C", "2a", 0.2261, 0.6585, 0.7734], ["C", "2a", 0.2445, 0.1298, 0.0434], ["C", "2a", 0.2446, 0.7372, 0.533], ["C", "2a", 0.3042, 0.3534, 0.2543], ["C", "2a", 0.3253, 0.3242, 0.138], ["C", "2a", 0.3244, 0.5, 0.7419], ["C", "2a", 0.3322, 0.5401, 0.6198], ["H", "2a", 0.0447, 0.8593, 0.1991], ["H", "2a", 0.0637, 0.9785, 0.7112], ["H", "2a", 0.0789, 1.0499, 0.4966], ["H", "2a", 0.0817, 0.8127, -0.0072], ["H", "2a", 0.187, 0.2108, 0.3653], ["H", "2a", 0.2183, 0.6249, 0.867], ["H", "2a", 0.2521, 0.7678, 0.439], ["H", "2a", 0.2628, 0.1099, 0.954], ["H", "2a", 0.367, 0.5052, 0.3264], ["H", "2a", 0.4081, 0.4178, 0.5952], ["H", "2a", 0.4407, 0.4514, 0.0269], ["N", "2a", 0.4111, 0.3092, 0.8384], ["N", "2a", 0.426, 0.4857, 0.1122], ["N", "2a", 0.4949, 0.1697, 0.8016]], "relaxed_in": "r²SCAN+rVV10", "starting_structure": "a measured one from the Crystallography Open Database"}, "ground_state": {"method": "r²SCAN+rVV10", "program": "our DFT code", "energy_above_hull_meV_per_atom": 244, "magnetic_order": "none"}, "notes_on_the_results": {"notes": ["What a shell has below the lowest energy that is counted, as in the 2s bands of N, O and F, is left out, so its count can be short. That limit may run through a band here, so the marks and centres of H 1s may depend on it.", "The remaining notes are on the crystal's structure and ground state.", "Its volume ends 7% smaller than in the measured structure from which it began. The calculation leaves out thermal and zero-point expansion."]}, "run_times": {"this_property": ["Our DFT code, r²SCAN+rVV10 single point with density of states (52 atoms, 45 k-points, 462-point k-mesh for the density of states): 2.8 min on 16 vCPUs (AMD EPYC)."]}}